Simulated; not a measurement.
{"formula": "Mg2Ru5B4", "space_group": "Pbam", "property": "vacancy", "of": {"defect": "B vacancy", "site": ["B", "4g", 0.0399, 0.5892, 0], "charge": 0}, "method": {"name": "r²SCAN supercell, relaxed in a fixed cell", "program": "dft", "known_error": "In 25 pure metals the vacancy's energy was 0.3 eV from the measured one on average and up to 1.1 eV off; no alloy or metallic compound was checked, and of magnetic compounds only two oxides, whose O vacancies were 0.3 and 0.9 eV too high."}, "notes": ["It is in a supercell of 88 atoms that repeats every 10.2 Å.", "In the compound the chemical potential of B is at most its element's, and wherever it is lower, the vacancy costs less by as much.", "An element's sites are numbered in the order in which the structure lists them."], "values": {"formation_energy_with_its_atom_put_in_its_element_eV": 2.17, "the_same_with_no_atom_moved_eV": 2.41, "element_as": "α-rhombohedral B (space group R-3m)", "change_of_net_moment_muB": 0.0}, "structure": {"cell": {"a": 8.358, "b": 9.993, "c": 2.947}, "sites": [["Mg", "4g", 0.1472, 0.1849, 0], ["Ru", "2b", 0, 0, 0.5], ["Ru", "4h", 0.1056, 0.7376, 0.5], ["Ru", "4h", 0.1554, 0.4521, 0.5], ["B", "4g", 0.0399, 0.5892, 0], ["B", "4g", 0.148, 0.8974, 0]], "relaxed_in": "r²SCAN", "starting_structure": "a measured one from the Crystallography Open Database"}, "ground_state": {"method": "r²SCAN", "program": "dft", "energy_above_hull_meV_per_atom": 0, "magnetic_order": "none"}, "notes_on_the_results": {"notes": ["Of the sites that DFT relaxed, the cheapest is B1.", "Relaxing moves the nearest atoms: 1 B by 0.09 Å inwards; 6 Ru by 0.01 Å outwards on average.", "A learned potential (PET-OMat) gave DFT its first guesses, and found no other low minimum by pushing the atoms around this vacancy. Also relaxed: B2, 0.13 eV higher (its largest move is Ru's 0.11 Å)."]}, "run_times": {"this_property": ["The learned potential PET-OMat, relaxations of a supercell with a vacancy (87 atoms, 2 defect positions): 50 s on 16 vCPUs (AMD EPYC).", "r²SCAN relaxation in a fixed cell, 3 runs (16 k-points): from 31 s (87 atoms, 5 steps) to 62 s (88 atoms, 4 steps) on 16 vCPUs, summing to 2.1 min.", "r²SCAN single point, 9 runs: from 13 s (22 atoms, 756 k-points) to 4.1 min (87 atoms, 189 k-points) on 16 vCPUs, summing to 13 min.", "r²SCAN single point (22 atoms, 64 k-points): 21 s on 4 vCPUs (AMD EPYC).", "Together these used 4.3 vCPU-hours.", "Its runs, timed or not, include those on the perfect crystal, but not any shared ones behind its element's energy."]}}